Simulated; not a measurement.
{"formula": "Sr2Au5Zn5", "space_group": "Pmmm", "property": "orbital make-up of the electronic states", "method": {"name": "r²SCAN, with Löwdin's projections of the states", "program": "our DFT code", "known_error": "In our tests on 61 crystals, our DFT code and VASP agreed within 0.05 eV on a centre and 1 point on a share nine times in ten, but another choice of orbitals often changes a share by 10 to 60% of itself, and typically moves a centre by 0.1 eV, or by 0.3 for an early metal's d and 0.7 for a metal's p."}, "notes": ["Our DFT code projects the states on free atoms' orbitals, made orthogonal by Löwdin's method, and our own script averages over energy, so counts and shares are approximate.", "A shell's centre is the mean energy of the middle 80% of its filled states, over all its element's atoms, and its marks are the means around their 10% and 90% points. Its count includes its share of the bonds, so a formally empty shell has one too.", "In our tests against measurement (in arXiv:1505.05245 and arXiv:2007.11150), r²SCAN put the d states of Zn and Cd 1.6 to 3.2 eV too high.", "Energies are from the Fermi level, and states are counted down to −12 eV, or −17 for Zn 3d. A shell may have gaps between its marks, so its centre is a mean and needn't be a level. Weight in a distant band can pull a mark far out, and the centre too.", "Densities of states are of both spins, and are converged to about 5%, except beside narrow peaks and in dips. Those at the Fermi level are averaged over about 0.1 eV, so beside a steep edge they take in its tail.", "The empty d shell of Sr is projected on for the shares, and not for the counts.", "The d shell of Sr is wide enough to take in part of the neighbours' states, so its weight at the Fermi level can be too high.", "These states are calculated without spin–orbit coupling, which would split Au 5d."], "caution": "Some of these results are doubtful; see the notes after them.", "values": {"filled_shells": {"Au 5d": {"electrons_per_atom": 9.8, "centre_eV": -4.89, "lower_mark_eV": -6.4, "upper_mark_eV": -3.6}, "Zn 3d": {"electrons_per_atom": 10.0, "centre_eV": -7.65, "lower_mark_eV": -8.1, "upper_mark_eV": -6.9}}, "states_at_the_fermi_level_per_eV_per_atom": 0.35, "mean_states_per_eV_per_atom_in_ranges_from_the_fermi_level": {"−1.5 to 0 eV": 0.31, "−0.3 to 0 eV": 0.37, "0 to 0.3 eV": 0.39, "0 to 1.5 eV": 0.36}, "shares_at_the_fermi_level_percent": {"Sr 4d": 26, "Au 5d": 8, "Zn 3d": 1, "the rest": 65}, "states_at_the_fermi_level_per_eV_per_atom_of_its_element": {"Sr 4d": 0.54, "Au 5d": 0.065, "Zn 3d": 0.007}}, "structure": {"cell": {"a": 4.36, "b": 5.491, "c": 9.885}, "sites": [["Sr", "1a", 0, 0, 0], ["Sr", "1g", 0, 0.5, 0.5], ["Au", "1d", 0.5, 0, 0.5], ["Au", "2q", 0, 0, 0.3169], ["Au", "2r", 0, 0.5, 0.1671], ["Zn", "1f", 0.5, 0.5, 0], ["Zn", "4v", 0.5, 0.2501, 0.2481]], "relaxed_in": "r²SCAN", "starting_structure": "a calculated one from the Alexandria database"}, "ground_state": {"method": "r²SCAN", "program": "our DFT code", "energy_above_hull_meV_per_atom": 39, "magnetic_order": "none"}, "notes_on_the_results": {"notes": ["Within 1.5 eV of the Fermi level the density of states, per eV and atom and averaged over about 0.1 eV, is highest (0.45) at +0.40 eV. Within 1.5 eV of the Fermi level it is lowest (0.22) at the lower end of that range.", "The rest of the states lies in shells that aren't named, such as most elements' outer s, or in no orbital, as between the atoms. At the Fermi level it is so large that the named shells are a poor description. Most metals' empty p shells aren't projected on, so their neighbours' counts and shares take in part of that weight."]}, "run_times": {"this_property": ["Our DFT code, r²SCAN single point with density of states, 2 runs (12 atoms, 224 k-points, 1,260-point k-mesh for the density of states): 28 to 36 s each on 16 vCPUs (AMD EPYC).", "Of these, the runs added for the analysis of the shells (methods run: r²SCAN) used 9.6 vCPU-minutes.", "Of these, the runs added for the analysis of the Fermi level (methods run: r²SCAN) used 7.5 vCPU-minutes.", "A calculation may also rest on runs that weren't added for it."]}}